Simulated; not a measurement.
{"formula": "Mg2Al2Se5", "space_group": "P-3m1", "property": "point defect", "of": {"defect": "Mg vacancy"}, "method": {"name": "r²SCAN+rVV10 supercell at one k-point, searched from several starting structures in PBEsol, corrected for its size, and set against HSE06's band edges", "program": "VASP 6.6.1, with our DFT code for the band edges and the permittivity, and pydefect 0.10.1 for the correction", "known_error": "This sort of defect wasn't checked systematically, but donors' levels deeper than 0.1 eV were 0.4 eV from measured ones on average, and anion vacancies' 0.6 eV, and localised holes were up to 0.8 eV too deep; formation energies were 0.5 eV off for Schottky and Frenkel pairs, nearly all in halides, and a like calculation of neutral oxygen vacancies was 0.8 eV off."}, "notes": ["Charges from +4 to −2 were calculated, in a supercell of 63 atoms whose images lie 10.2 Å apart. There, at one mean-value k-point, away from Γ, VASP relaxed 30 defect structures with PBEsol, and then, with r²SCAN+rVV10, the best at each charge that the defect held. A relaxation stops, often at its first step in the second functional, once it is predicted to gain under 4 meV more in the first or 8 meV in the second, and that gain is counted. One that runs out of steps may have up to 50 meV left. The size correction (after Kumagai and Oba) uses a static permittivity of 7.3 to 10.5 by axis.", "At a charge of 0 or above, the vacancy's holes can bond the anions around it in many ways. So further starting structures brought those anions together, or moved one towards the empty site. The most promising new structures, if any, were also relaxed in r²SCAN+rVV10, and count where it finds them clearly lower. A still lower one isn't ruled out.", "The remaining notes are on the crystal's structure and ground state.", "The gap in r²SCAN+rVV10 is typically 20 to 30% too narrow, by our tests."], "caution": "Some of these results are doubtful; see the notes after them.", "values": {"host_band_gap_eV": 2.13, "stable_charges": null, "transition_levels": [{"charges": "0/-1", "above_valence_band_eV": null, "below_conduction_band_eV": null}, {"charges": "-1/-2", "above_valence_band_eV": 1.1, "below_conduction_band_eV": 1.03, "kind": "hole localised at the defect"}], "formation_energy_with_fermi_level_at_valence_band_top_eV": {"+3": 1.28, "+2": 1.36, "0": null, "-1": 2.23, "-2": 3.33}, "formation_energy_with_fermi_level_in_mid_gap_eV": 1.16, "growth_for_these_energies": {"favours_the_defect": "most", "chemical_potentials_from_elements_at_0_K_eV": {"Mg": -2.88}, "in_equilibrium_with": ["the phases into which the crystal would decompose, in its place", "solid MgSe from the Materials Project", "solid MgSe₂ from the Materials Project"]}, "opposite_growth": {"chemical_potentials_from_elements_at_0_K_eV": {"Mg": -1.24}, "in_equilibrium_with": ["the phases into which the crystal would decompose, in its place", "elemental Al", "solid MgSe from the Materials Project", "solid MgAl₂Se₄ (structure by analogy)"], "adds_to_formation_energy_eV": 1.64}, "unpaired_electrons": {"-1": 1, "-2": 0}, "capture_of_a_carrier": {"charge_before": -1, "captures": "electron", "zero_phonon_line_eV": 1.03, "relaxation_energy_eV": 0.49, "mean_phonon_energy_meV": 35, "huang_rhys_factor": 14.1, "classical_barrier_to_nonradiative_capture_eV": 0.15, "emission_peak_if_radiative_eV": 0.54, "emission_width_at_300_K_eV": 0.4}}, "structure": {"cell": {"a": 3.873, "c": 16.034}, "sites": [["Mg", "2d", "1/3", "2/3", 0.099], ["Al", "2d", "1/3", "2/3", 0.67], ["Se", "1a", 0, 0, 0], ["Se", "2d", "1/3", "2/3", 0.3956], ["Se", "2d", "1/3", "2/3", 0.8126]], "relaxed_in": "r²SCAN+rVV10", "starting_structure": "a calculated one from the Materials Project"}, "ground_state": {"method": "r²SCAN+rVV10", "program": "our DFT code", "energy_above_hull_meV_per_atom": 17, "magnetic_order": "none"}, "notes_on_the_results": {"notes": ["Aligned by the mean electrostatic potential, HSE06's valence-band top lies 0.30 eV below r²SCAN+rVV10's, and its conduction-band bottom 0.02 eV above r²SCAN+rVV10's, whose gap is 1.81 eV with the supercell's settings. Unless it is said below, a deep level stays put while those edges move, so its depth changes by that edge's shift.", "The level (0/−1) isn't given: a further hole may well be held like the one before it, but this method can't show how deeply. At the level (−1/−2) the hole is localised on a pair of Se that were 3.67 Å apart. Its energy is taken from the orbital that it empties, in the distorted cell with that orbital filled, since r²SCAN would spread it out, and moves with the valence-band top from r²SCAN to HSE06.", "At a charge of −2, its 6 nearest Se (at first 2.65 to 2.74 Å away) move by up to 0.1 Å outwards and 0.1 Å inwards. At a charge of +2, one Se atom nearby moves 2.3 Å, into the empty site, and then has 4 Se at 2.59 to 2.77 Å. At a charge of +3, with one unpaired electron and 86% of the atoms' spin on two Se, one Se atom nearby moves 2.6 Å, into the empty site, and then has 5 Se at 2.58 to 2.89 Å. At a charge of −1 the defect has the localised hole. It is shared by two Se, which close from 3.67 to 3.38 Å and hold 37% and 34% of its orbital.", "These energies put the crystal 17 meV per atom above its competing phases of other formulas, which is within the functional's error, so it is taken as level with them, which narrows the chemical potentials' range or fixes them.", "At a charge of −1 the defect can capture an electron from the conduction-band bottom, which frees 1.03 eV. The atoms then move, by 2.5 amu^½ Å in mass-weighted distance, and give 0.49 eV to phonons, so the emission peaks at 0.54 eV. Of that relaxation, 0.17 eV is the correction for the cell's size, mostly for the ions' polarisation beyond it. The motion and its forces are only those within the cell. By the forces that set off that motion, the phonons' mean energy is 35 meV, and so the Huang–Rhys factor is 14. That makes the band 0.31 eV wide at half its height in the cold, and 0.40 eV at 300 K. The two states' parabolas cross 0.15 eV up, which is the classical barrier to capture without light. Any error in HSE06's gap passes into these energies. Stiff modes rule the phonons' mean energy, so the Huang–Rhys factor is a lower bound. In our tests in GaN, this method's emission peaks were 0.15 to 0.9 eV too low.", "These further numbers aren't settled. A state at a charge of 0 isn't counted, since this method can't put a further, loosely held hole on the same footing as the trapped first one. If it is counted, then by r²SCAN+rVV10's own states, at +4, +3, +2, +1, 0, −1 and −2, without the trapped one, (+2/0) lies 0.31 eV above the valence-band top, and (0/−1) lies 0.47 eV above the valence-band top.", "With the Fermi level at the valence-band top, Al on Mg's site and a distant vacancy of Al together cost 0.8 eV less, so there this vacancy may turn into such a pair. Whether a charge more positive than 0 is stable isn't known, since that turns on an energy that this method can't give.", "These numbers aren't settled, and are only for information. The charges that came out stable are +3, +2, −1 and −2. With the Fermi level at the valence-band top, the formation energy came out at 1.60 eV at a charge of +4 and 1.98 eV or less at 0. A bound isn't a run's energy, but that of the next charge with a weakly bound carrier added. Counted from the valence-band top, the runs put the level (+3/+2) at 0.08 eV and the level (+2/−1) at 0.29 eV.", "With the Fermi level less than 0.47 eV below the conduction-band bottom its energy is below zero, so it would form until it had pushed the Fermi level back.", "At a charge of +2 and +3 it has in effect become Se on Mg's site beside a vacancy of Se. No barrier to that change was calculated, so a plain vacancy may persist, with other levels. Only the nearest neighbours are listed, so longer bonds may be left out."]}, "run_times": {"this_property": ["Our DFT code, r²SCAN single point, 2 runs (9 atoms): 9 s (72 k-points) and 9 s (225 k-points) on 4 vCPUs (AMD EPYC).", "Our DFT code, r²SCAN single point with band energies, 2 runs (9 atoms, 72 k-points): 9 s (bands at 3 k-points) and 12 s (bands at 55 k-points) on 4 vCPUs (AMD EPYC).", "Our DFT code, HSE06 single point with band energies (9 atoms, 72 k-points, bands at 1 k-point): 37 s on 16 vCPUs (AMD EPYC).", "Our DFT code, r²SCAN single point with band energies (9 atoms, 144 k-points, bands at 4 k-points): 7 s on 4 vCPUs (AMD EPYC).", "Our DFT code, r²SCAN DFPT Γ-point phonons, permittivity and Born charges with their ground state (9 atoms, 98 k-points, 300-point k-mesh for the density and further k-points of its own for the field's response): 44 s on 16 vCPUs (AMD EPYC).", "pydefect, finite-size charge corrections, 35 runs: 2 to 9 s each on 4 vCPUs (AMD EPYC), summing to 2.4 min.", "Its runs, timed or not, include those on the perfect crystal, and any on an element, but not those behind its hull of competing phases."]}}